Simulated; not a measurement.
{"formula": "Co2P2O7·2H2O", "space_group": "P2_1/c", "property": "magnetic ground state among collinear orders", "method": {"name": "r²SCAN+U (U = 2.3 eV on Co)", "program": "dft", "known_error": "On oxides and halides with a U in our tests, it told rightly whether a magnet has a net moment or is an antiferromagnet in 158 of 184, missed measured ordered moments by 0.3 μB on average, and gave an order to 10 of 11 that really have none. Its competing phases and elements may have used any of our builds. Put on one zero, their energies agreed within 0.13 meV per atom in nine of ten, but about one magnetic run in fifty ended in another state."}, "notes": ["The moments are spins alone, and a site's is that within a sphere whose radius is about 0.4 of its atom's shortest bond.", "A label such as Co1 counts that element's sites, in the structure's order.", "In our tests on oxides, the gap in r²SCAN with a U missed measured ones by 0.5 eV on average, and was about as often too wide as too narrow."], "caution": "Some of these results are doubtful; see the notes after them.", "values": {"magnetic_order": "antiferromagnetic", "kind_of_order_is_decided_in_this_method": true, "net_moment_μB_per_formula_unit": 0.0, "site_moments_μB": {"Co1": [2.63, -2.63], "Co2": [2.64, -2.64], "O2": [0.04, -0.04], "O4": [0.04, -0.04], "O5": [0.04, -0.04], "O8": [0.04, -0.04]}, "list_of_orders": [{"order": "the ground state's order (spins opposed in none of the Co1–Co2 pairs at 3.17 Å, none at 3.23 Å, none of the Co1–Co1 pairs at 4.55 Å and all of the Co2–Co2 pairs at 4.64 Å)", "energy_meV_per_magnetic_atom": -1.5}, {"order": "spins opposed in none of the Co1–Co2 pairs at 3.17 Å, none at 3.23 Å, all of the Co1–Co1 pairs at 4.55 Å and all of the Co2–Co2 pairs at 4.64 Å", "energy_meV_per_magnetic_atom": -1.2}, {"order": "spins opposed in none of the Co1–Co2 pairs at 3.17 Å, none at 3.23 Å, all of the Co1–Co1 pairs at 4.55 Å and none of the Co2–Co2 pairs at 4.64 Å", "energy_meV_per_magnetic_atom": -0.3}, {"order": "parallel spins", "energy_meV_per_magnetic_atom": 0}, {"order": "spins opposed in all of the Co1–Co2 pairs at 3.17 Å, none at 3.23 Å, none of the Co1–Co1 pairs at 4.55 Å and all of the Co2–Co2 pairs at 4.64 Å", "energy_meV_per_magnetic_atom": 0.2}]}, "structure": {"cell": {"a": 6.337, "b": 13.982, "c": 9.275, "beta": 127.68}, "sites": [["Co", "4e", 0.1836, 0.1118, 0.4174], ["Co", "4e", 0.2959, 0.747, 0.8488], ["H", "4e", 0.0364, 0.5509, 0.6919], ["H", "4e", 0.1511, 0.0255, 0.759], ["H", "4e", 0.364, 0.6026, 0.533], ["H", "4e", 0.4393, 0.1743, 0.8168], ["P", "4e", 0.1407, 0.1875, 0.0739], ["P", "4e", 0.3872, 0.584, 0.1494], ["O", "4e", 0.0331, 0.5032, 0.281], ["O", "4e", 0.0524, 0.2044, 0.1928], ["O", "4e", 0.0819, 0.6609, 0.6213], ["O", "4e", 0.194, 0.6446, 0.1567], ["O", "4e", 0.3227, 0.23, 0.6002], ["O", "4e", 0.3189, 0.0208, 0.6287], ["O", "4e", 0.3257, 0.0933, 0.1538], ["O", "4e", 0.4299, 0.6243, 0.0155], ["O", "4e", 0.491, 0.6522, 0.5614]], "relaxed_in": "r²SCAN+U (U = 2.3 eV on Co)", "starting_structure": "a calculated one from the Materials Project"}, "ground_state": {"method": "r²SCAN+U", "program": "dft", "energy_above_hull_meV_per_atom": 0}, "notes_on_the_results": {"notes": ["By their coarse meshes of k-points, the list's energies can be several meV off.", "Spins are parallel out to 4.55 Å, and opposed in all of the Co2–Co2 pairs at 4.64 Å and in all of the Co1–Co1 pairs at 4.68 Å. The spins form (1 0 −2) layers 1.1 to 3.4 Å apart, two up and two down.", "This is the lowest state found from 53 collinear starts. The list's distances and energies, per Co, are from rougher runs with fewer k-points, on the structure relaxed from parallel spins. With the full k-points, and relaxed only where that promised a gain, this state lies 1.5 meV per Co below parallel spins. Relaxing this order promised next to no gain, so its structure is the one to which the parallel start relaxed. The list leaves out further states, from 0.0 up.", "The electrons with a U may settle in several states, and this is the lowest that a search found in this cell."]}}